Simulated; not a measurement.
{"formula": "CeCuS2", "space_group": "P2_1/c", "property": "band gap and magnetic moments under pressure", "method": {"name": "r²SCAN, from cells of slightly less and more volume with the shape and atoms relaxed, at 0 K", "program": "dft", "known_error": "In our tests of r²SCAN on nine mostly stiff crystals without moments, the gap's dE/d ln V was on average 1.0 eV from the measured one and its dE/dP 7 meV per GPa, though a soft crystal's error per GPa can be many times that, and those tests say nothing of a magnet's slopes."}, "notes": ["The remaining notes are on the crystal's structure and ground state.", "A real form can lie above another if it is made at high pressure or temperature. DFT can also misrank two forms, as r²SCAN puts rutile above anatase, and hcp Co above bcc.", "r²SCAN leaves the 4f electron of trivalent Ce at the Fermi level, which can make an insulator a metal. A partly filled 4f shell has several states in r²SCAN, and a calculation can end in one that is up to 0.1 eV per atom above the lowest.", "Beside the open 4f shell of trivalent Ce, Eu or Yb, the gap in r²SCAN usually opens at the 4f levels, and was 4 to 8 times too narrow in our tests on five oxides.", "r²SCAN can choose the wrong magnetic order, or give one to a crystal that really has none."], "caution": "Some of these results are doubtful; see the notes after them.", "structure": {"cell": {"a": 6.567, "b": 7.232, "c": 6.875, "beta": 98.09}, "sites": [["Ce", "4e", 0.1907, 0.0533, 0.3038], ["Cu", "4e", 0.4241, 0.66, 0.4493], ["S", "4e", 0.0897, 0.7257, 0.4981], ["S", "4e", 0.4151, 0.1171, 0.7229]], "relaxed_in": "r²SCAN", "starting_structure": "a measured one from the Crystallography Open Database"}, "values": {"gap_slope_with_pressure_meV_per_GPa": -24.0, "gap_slope_with_log_volume_eV": 1.74, "least_direct_gap_slope_with_log_volume_eV": 0.85, "log_moment_slope_with_log_volume": 0.15, "hydrostatic_bulk_modulus_GPa": 72.7}, "ground_state": {"method": "r²SCAN", "program": "dft", "energy_above_hull_meV_per_atom": 8, "band_gap_eV": 0.61, "magnetic_order": "ferromagnetic", "kind_of_order_is_decided_in_this_method": false}, "notes_on_the_results": {"notes": ["With 2% less and more volume (steps of 0.02 in ln V), and the shape and atoms relaxed, in the same magnetic order, the pressure changes by +1.53 and −1.37 GPa, which is a bulk modulus of 72.7 GPa. Each 1% of volume changes a by 0.43%, b by 0.22% and c by 0.34%, and the angles too.", "The r²SCAN gap changes by −38 meV when squeezed and by +32 meV when stretched, so dE/d ln V is 1.74 eV and dE/dP is −24.0 meV per GPa.", "The least direct gap changes by −20 meV when squeezed and by +14 meV when stretched, so its dE/d ln V is 0.85 eV and its dE/dP is −11.7 meV per GPa.", "The integral of the spin density's size, which is 0.28 μB per atom, changes by −0.29% when squeezed and by +0.29% when stretched, so d ln m/d ln V is 0.15. The net moment doesn't change.", "A slope of under 1 eV in the volume is within the method's error, so even its sign is unsure.", "The remaining notes are on the crystal's structure and ground state.", "The crystal lies 8 meV per atom above another structure of this formula, one from Alexandria in space group Pnma.", "The magnetic order is undecided, since the lowest states are too close to rank with confidence.", "The gap depends on the order: in r²SCAN and on the same k-points, another state, with opposed spins and no net moment, has a gap that is 0.11 eV wider."]}, "run_times": {"this_property": ["r²SCAN relaxation in a fixed cell, with its SCF unconverged, 9 runs (16 atoms, 126 k-points, spin-polarised): 3.0 to 3.5 min each on 16 vCPUs (AMD EPYC), summing to 30 min.", "r²SCAN relaxation in a fixed cell, 9 runs (16 atoms, 126 k-points, spin-polarised): from 15 min (2 steps) to 29 min (7 steps) on 16 vCPUs (AMD EPYC), summing to 3.4 h.", "r²SCAN single point with band energies, 3 runs (16 atoms, 126 k-points, spin-polarised): from 6.7 min (bands at 56 k-points) to 7.5 min (bands at 51 k-points) on 16 vCPUs (AMD EPYC), summing to 22 min.", "Together these used 68 vCPU-hours."]}}